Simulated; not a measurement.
{"step": "CH2C(C)NH2* → CHC(C)NH2* + H*", "face": "CoSi₂(110)", "about": "Part of a network of reactions for the thermal atomic layer deposition of CoSi2 on itself. The slab was cut from the crystal at rev-vdW-DF2's lattice (a = 5.349 Å), and is 7.6 Å thick, with its lowest 60% of atoms held and Co and Si outermost. In rev-vdW-DF2 its surface energy is 16% above that of the lowest face that was tried, (111), at chemical potentials midway between those of the film's equilibria with its two neighbouring solids. In rev-vdW-DF2's tests of this slab with Cl, CO and an adatom, a finer k-mesh than the energies' moved an energy of adsorption by up to 0.03 eV (1.8%), a wider cell (where the site was the same) by 0.02 eV (1.3%), and more held layers by 0.03 eV (1.8%), where the percentages are of those energies' mean size.", "method": "Plane-wave PAW DFT in our DFT code. rev-vdW-DF2 made the structures and vibrations, from starts that learned potentials proposed, and r²SCAN+rVV10, optB88-vdW and RPBE are single points on those structures. optB88-vdW is close kin to rev-vdW-DF2, so their agreement shows little, and RPBE has no dispersion, so it binds large fragments too weakly. A star marks what is adsorbed. Each fragment is alone in its cell on a clean face, where a film that grows is crowded and rough. Energies are electronic, with no zero-point energy unless they say so. The slab is Co30Si60, with its lowest 54 atoms held, in a cell of 1.21 nm² by 25 Å, with a dipole correction. Its k-mesh is 2×2 shifted for structures and 3×3 shifted for energies, which are extrapolated from a Gaussian smearing of 0.2 eV. Each energy had a search for lower electronic states. rev-vdW-DF2's also tested for a magnet, and the other methods have spin only where it found one. Wavenumbers are with the slab held still, so by the reduced mass the stretch of a bond to one of its atoms is too low, by up to about half where that atom is much the lighter. Reactants and products are each at their lowest found, and apart, from runs that aren't among those timed here. Atoms count as bonded within 1.22 times the sum of their covalent radii plus 0.1 Å, and hollows of different stacking aren't told apart.", "search": "The learned potential PET-MAD began 18 scans and 40 guesses with the bonds half made, and refined the lowest, which it also tried at 24 other places. Another learned potential climbed from 32 copies of the lowest tops. DFT tried 4 of the lowest paths, and a lower one may exist. Moves between sites and conformers are taken to be faster than the step. One calculator jumped between all these structures, which is the likely cause of any warning on its trajectory's energy.", "known_errors": ["Against 15 barriers of small molecules on Ru, Rh, Ir and NiAl, derived from measurements (three are those of functionals that match molecular beams, one of them RPBE), the mean absolute error was 0.41 eV (46% of the mean size) in rev-vdW-DF2, 0.50 (55%) in r²SCAN+rVV10, 0.35 (39%) in optB88-vdW and 0.16 (18%) in RPBE. On average rev-vdW-DF2 put the 7 from the gas 0.56 eV (77%) too low, the 5 splittings on the surface 0.29 eV (31%) too low and the 3 recombinations 0.28 eV (22%) too high. In rev-vdW-DF2, 29 differences between them of over 0.2 eV (0.87 on average) were 58% off, and 86% had the right sign. So rev-vdW-DF2 missed our pass mark (0.2 eV and 25%, with differences under 50% off and 85% right in sign). RPBE met it. Trends between faces are barely tested. No measured case had a halogen, a precursor or a large ligand, or was on Mo or a silicide.", "A random 162 steps were searched again on PET-MAD alone, about three times as hard and from another seed. In rev-vdW-DF2 its top was over 0.1 eV lower (about 14% of a typical barrier) in 24, and that much higher in 11. Only 10 of the lower ones were converged saddles that lead to the products, and those were at most 0.5 eV lower.", "As a test of the program alone, VASP made r²SCAN+rVV10 single points on the same structures for 1099 steps of smaller fragments without spin. Its barriers differed from our DFT code's by a mean 0.004 eV (0.6% of their mean size), and by at most 0.03."], "outcome": "The top is a saddle that was converged on DFT's forces, with a negative curvature along its mode. DFT relaxations from its two sides gave the structures before and after it. Those could stop at 0.05 eV/Å, so either may be a shelf and no true minimum.", "top_above_the_reactants_eV": {"rev-vdW-DF2": 0.47, "r²SCAN+rVV10": 0.54, "optB88-vdW": 0.48, "RPBE": 0.32, "range": "0.22 eV, 49% of their mean size (0.07 eV without RPBE)"}, "reaction_energy_eV": {"rev-vdW-DF2": 0.1, "r²SCAN+rVV10": 0.13, "optB88-vdW": 0.09, "RPBE": -0.09, "range": "0.22 eV, 215% of their mean size (0.04 eV without RPBE)", "signs": "differ, but only by RPBE's"}, "rates": {"about": "By transition-state theory, at kT/h over the highest in free energy of the top and the two sides, with no tunnelling, diffusion or count of equivalent paths. Where two fragments meet, a constant is per site, and is to be multiplied by both coverages. The adsorbate's atoms vibrate harmonically on a rigid slab, with imaginary modes and those under 50 cm⁻¹ raised to that, which understates the entropy of what is loosely bound.", "°C": [200, 300, 400], "forward": {"rev-vdW-DF2_zero_point_change_to_the_top_eV": -0.14, "rev-vdW-DF2_prefactor_over_the_top_at_300_°C_per_s": "3.8e+13", "log10_rate_constant_per_s": {"rev-vdW-DF2": [9.9, 10.7, 11.2], "r²SCAN+rVV10": [9.2, 10.1, 10.7], "optB88-vdW": [9.9, 10.6, 11.2], "RPBE": [11.5, 12.0, 12.3], "range": [2.3, 1.9, 1.6], "range_without_RPBE": [0.7, 0.6, 0.5]}}, "backward": {"rev-vdW-DF2_zero_point_change_to_the_top_eV": -0.01, "rev-vdW-DF2_prefactor_over_the_top_at_300_°C_per_s": "7.6e+12", "log10_rate_constant_per_s": {"rev-vdW-DF2": [9.0, 9.7, 10.2], "r²SCAN+rVV10": [8.5, 9.3, 9.9], "optB88-vdW": [8.8, 9.6, 10.1], "RPBE": [8.6, 9.4, 9.9], "range": [0.5, 0.4, 0.3], "range_without_RPBE": [0.5, 0.4, 0.3]}}}, "in_rev-vdW-DF2": {"apart": {"CH2C(C)NH2*": "C to 2 Si; C to 1 Co and 1 Si; H to 1 Co; N to 1 Si", "CHC(C)NH2*": "C to 1 Co and 1 Si; C to 2 Si", "H*": "H to 1 Co and 1 Si"}, "along_the_path": {"before": {"eV_against_the_top_on_the_structures_mesh": -0.42, "parting_C3–H4_Å": 1.16, "bonded": "C to 2 Si; C to 1 Co and 1 Si; H to 1 Co"}, "top": {"eV_against_the_top_on_the_structures_mesh": 0.0, "parting_C3–H4_Å": 1.74, "bonded": "C to 2 Si; C to 1 Co and 1 Si; H to 1 Co"}, "after": {"eV_against_the_top_on_the_structures_mesh": -0.29, "parting_C3–H4_Å": 2.78, "bonded": "C to 2 Si; C to 1 Co and 1 Si; H to 1 Co and 1 Si"}}, "at_the_top": {"bonds_to_the_slab_Å": {"C1–Si(s)": [1.85, 1.86], "C3–Si(s)": [1.92], "C3–Co(s)": [2.06], "H4–Co(s)": [1.5]}, "own_bonds_Å": {"C1–C2": 1.4, "C2–C3": 1.48, "C3–H5": 1.1, "C2–N6": 1.36, "N6–H7": 1.02, "N6–H8": 1.02}, "bader_charge_e": -2.03, "bader_charges_e": {"C1": -1.44, "C2": 0.47, "C3": -0.73, "H4": -0.06, "H5": 0.04, "N6": -1.11, "H7": 0.4, "H8": 0.4}, "work_function_eV": {"clean": 5.09, "with_it": 4.53}, "d_band_centre_of_the_bonded_atoms_when_clean_eV": -1.17, "largest_move_of_a_slab_atom_Å": 0.18, "wavenumbers_cm-1": "698i 105 181 271 342 382 398 414 438 520 628 670 743 894 946 1081 1160 1304 1401 1585 1921 2967 3442 3560", "structure_Å": "C1 0.00 0.00 1.09; C2 -0.60 1.04 1.81; C3 -1.99 1.45 1.53; H4 -2.96 0.00 1.56; H5 -2.53 1.83 2.41; N6 0.07 1.75 2.76; H7 -0.27 2.66 3.04; H8 1.07 1.58 2.89; Si(s) -1.08 -0.94 -0.07; Si(s) 1.54 0.06 0.05; Co(s) -3.01 0.36 0.11; Si(s) -2.32 2.62 0.04"}}, "run_times": ["a search for a fragment's poses with the learned potential PET-MAD (98 atoms): 654 s on 16 vCPUs (AMD EPYC).", "a search for a step's saddles with the learned potential PET-MAD (98 atoms): 1,113 s on 16 vCPUs (AMD EPYC).", "rev-vdW-DF2 search for a saddle and its ends in our DFT code, with the learned potential PET-MAD choosing the steps, 2 runs (98 atoms): 394 to 842 s each on 16 vCPUs (AMD EPYC).", "rev-vdW-DF2 relaxation of a slab in our DFT code (90 atoms): 25 s on 16 vCPUs (AMD EPYC).", "rev-vdW-DF2 single point on a slab in our DFT code, with a search for lower electronic states, 3 runs (90 to 98 atoms): 59 to 470 s each on 16 vCPUs (AMD EPYC, Intel Xeon).", "r²SCAN+rVV10 single point on a slab in our DFT code, with a search for lower electronic states, 2 runs (90 to 98 atoms): 132 to 840 s each on 16 vCPUs (AMD EPYC, Intel Xeon).", "optB88-vdW single point on a slab in our DFT code, with a search for lower electronic states, 2 runs (90 to 98 atoms): 64 to 154 s each on 16 vCPUs (AMD EPYC, Intel Xeon).", "RPBE single point on a slab in our DFT code, with a search for lower electronic states, 2 runs (90 to 98 atoms): 38 to 60 s each on 16 vCPUs (AMD EPYC).", "searches for saddles and their ends with a learned potential, and not DFT (98 atoms): 28 s on one shared H100.", "rev-vdW-DF2 force constants of an adsorbate by finite differences in our DFT code, 2 runs (98 atoms): 423 to 611 s each on 16 vCPUs (Intel Xeon)."]}